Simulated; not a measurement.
{"formula": "ZnNiO2", "space_group": "R-3m", "property": "surface energy and band edges", "of": {"face": "(1 0 -1 4)", "termination": "ZnNiO2, with ZnNiO2 at 2.11 Å beneath it as cut"}, "method": {"name": "r²SCAN+U (U = 2.4 eV on Ni) on a slab, with HSE06 for the band edges that are marked so", "program": "dft", "known_error": "Magnets with a gap are untested, and on ten faces of other crystals ionisation energies were on average 0.8 eV too low in r²SCAN and 0.4 eV off in HSE06, and up to 1.7 and 1.1 too low. No slab in those tests had a U."}, "notes": ["The slab was started in the crystal's magnetic order, and no other was tried at the face.", "The band edges are the crystal's own, and leave out the face's states in the gap.", "The moments are sizes, for each element's outermost atoms, however deep those lie. Each is within a sphere whose radius is about 0.4 of its atom's shortest bond, so a change in that bond at the face changes the value by that alone.", "The cut breaks 11.2 Ni–O (2.10 Å) and 11.2 Zn–O (2.12 Å) bonds per nm², for the two new faces together.", "With a U, the d or f electrons at a face may have several states, and no other was sought.", "The slab is bare and stoichiometric. A learned potential (PET-OMat) chose its cut and starting positions, from which r²SCAN+U relaxed it, with its middle held. A reconstruction may have been missed.", "The remaining notes are on the crystal's structure and ground state.", "In our tests on oxides of divalent Mn or Ni, the gap in r²SCAN with a U was mostly too narrow, by up to 1.8 eV.", "r²SCAN+U can choose the wrong magnetic order, or give one to a crystal that really has none."], "values": {"surface_energy_J_per_m2": 0.98, "ionisation_energy_eV": 5.08, "electron_affinity_eV": 2.81, "ionisation_energy_hse06_eV": 5.65, "electron_affinity_hse06_eV": 2.32, "gap_at_face_eV": 2.08, "empty_surface_states_below_conduction_bottom_eV": 0.19, "tensile_surface_stress_averaged_over_directions_N_per_m": 3.9, "outer_atoms_move_out_from_slab_middle_A": {"O": 0.0, "Ni": -0.04, "Zn": -0.03}, "moment_within_spheres_of_topmost_atoms_μB": {"Ni": 1.67}, "their_moment_within_spheres_in_the_crystal_μB": {"Ni": 1.69}}, "structure": {"cell": {"a": 2.991, "c": 14.633}, "sites": [["Zn", "3a", 0, 0, 0], ["Ni", "3b", 0, 0, 0.5], ["O", "6c", 0, 0, 0.2488]], "relaxed_in": "r²SCAN+U (U = 2.4 eV on Ni)", "starting_structure": "a calculated one from the Alexandria database", "slab": {"atoms": 64, "thickness_A": 16.9, "surface_cell": {"a": 2.99, "b": 11.95, "gamma": 90.0}}}, "ground_state": {"method": "r²SCAN+U", "program": "dft", "energy_above_hull_meV_per_atom": 61, "magnetic_order": "antiferromagnetic"}, "run_times": {"this_property": ["The learned potential PET-OMat, first guess at the structure, which DFT may not use (8 atoms): 10 s on 4 vCPUs (AMD EPYC).", "The learned potential PET-OMat, screening and relaxations of candidate slabs, 3 runs (at most 96 atoms): from 30 s (1 face) to 1.8 min (12 faces) on 16 vCPUs (Intel Xeon), summing to 2.9 min.", "r²SCAN+U relaxation in a fixed cell (40 atoms, 12 k-points, spin-polarised, cell with vacuum, 4 steps): 62 s on 4 vCPUs (AMD EPYC).", "r²SCAN+U relaxation in a fixed cell, 11 runs (spin-polarised, cell with vacuum): from 46 s (64 atoms, 12 k-points, 4 steps) to 11 min (88 atoms, 39 k-points, 4 steps) on 16 vCPUs, summing to 32 min.", "r²SCAN+U single point, 2 runs (spin-polarised): 22 s (8 atoms, 420 k-points) and 1.7 min (40 atoms, 14 k-points, cell with vacuum) on 4 vCPUs (Intel Xeon).", "r²SCAN+U single point, 16 runs (spin-polarised): from 10 s (16 atoms, 120 k-points) to 13 min (88 atoms, 76 k-points, cell with vacuum) on 16 vCPUs, summing to 51 min.", "r²SCAN+U single point (8 atoms, 168 k-points, spin-polarised): 10 s on 4 vCPUs (AMD EPYC 9R45).", "r²SCAN+U single point with band energies, 5 runs (spin-polarised, cell with vacuum): from 2.4 min (48 atoms, 30 k-points, bands at 27 k-points) to 31 min (88 atoms, 76 k-points, bands at 27 k-points) on 16 vCPUs (Intel Xeon), summing to 57 min.", "r²SCAN+U single point with band energies (8 atoms, 98 k-points, bands at 1 k-point, spin-polarised): 7 s on 4 vCPUs (Intel Xeon).", "HSE06 single point with band energies (8 atoms, 98 k-points, bands at 1 k-point, spin-polarised): 11 s on 16 vCPUs (Intel Xeon).", "HSE06 single point, 5 runs (spin-polarised, cell with vacuum): from 3.9 min (40 atoms, 10 k-points) to 42 min (56 atoms, 14 k-points) on 16 vCPUs (Intel Xeon), summing to 84 min.", "Together these used 61 vCPU-hours.", "These runs were for 5 cuts of its faces together."]}}